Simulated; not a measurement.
{"subject": "A step of wet etching: the Si–N bond of Si(OH)₃–NHSiH₃, attacked in water by water, helped by H₂PO₄⁻, with 3 further water molecules", "context": "The cluster is a free molecule that stands for one site of silicon nitride, with no lattice to hold it. The etchant is met in phosphate buffers. Clusters and etchants are crossed systematically, so this needn't be a workable etch, and one step's rate isn't a film's etch rate.", "cluster_smiles": "O[Si:1](O)(O)[NH:2][SiH3]", "etchant_smiles": "[OH2:3].[O-]P(O)(O)=O", "numbered_atoms": "1 is the centre, 2 leaves it, and 3 or an atom like it attacks. Protons on N, O, S and halogens are free to move, so the names are of the starting forms.", "total_charge": -1, "method": {"search": "A learned potential (OrbMol-v2), with a correction for the solvent that we fitted to DFT, searched at random for the complexes, intermediates and saddles, with protons passing directly or by way of the other molecules. It kept only paths on which the named etchant breaks the named bond, though a water may bind the centre too, and which leave the cluster's other bonds whole. So an attack by another of the molecules, on another bond or on a capping group may be faster. Most of that search ran on a quicker network that we taught to copy the potential, which then refined the lowest. All structures are closed shells, so no path by way of radicals, or of the solid's own electrons and holes, was searched.", "structures_and_vibrations": "B3LYP-D4 in PySCF, in a C-PCM continuum of water with SMD's radii (but at least 2 Å for metals), then converged the lowest candidates, followed each saddle downhill to both its ends by relaxations in short steps, and gave the vibrations, by differences of its forces. Its basis is def2-SVP on H to F, and def2-TZVP on heavier atoms without the main groups' f functions, with diffuse functions on N, chalcogens and halogens. Every structure, vibration and energy here is from DFT or beyond. ", "energies": "Final energies are single points by PySCF, in the def2-TZVPD basis with density fitting, in SMD's continuum of water at 25 °C, with SMD18's radii for Br and I and at least 2 Å for each metal. Elements past Kr have def2's scalar-relativistic core potentials, and there is no other relativity, no spin–orbit coupling and no counterpoise correction. The second continuum is C-PCM, with 1.2 times the van der Waals radii (1.32 Å for H, and at least 2.4 Å for metals) and no surface tensions. The values in a vacuum are on the same structures. There most ions with two or more negative charges don't bind their last electrons, which only the basis holds in. CCSD(T) is a composite estimate of its basis limit in a vacuum, with ωB97M-V's solvation energy added: Hartree–Fock in quadruple zeta, MP2's correlation extrapolated from triple and quadruple zeta (both by PySCF), and Psi4's DLPNO-CCSD(T) less its local MP2 in triple zeta, with its normal cut-offs, but for a tight one on pairs and looser ones on triples. The bases are jun-cc-pV(n+d)Z for H, B to F and Al to Cl, cc-pwCVnZ for the d block, and aug-cc-pwCVnZ less its highest diffuse shell for the heavier p block, with core potentials from Cu on. The d block's outer cores and the heavier p block's d shells are correlated, and other cores are frozen. On 14 small reactions of ours, the local approximation was 0.014 eV (0.6% of their mean size) from canonical CCSD(T) on average, and at most 0.04 eV (3%), and bound every complex a little too weakly.", "charges_and_bond_orders": "Charges, Wiberg's bond orders (both in intrinsic atomic orbitals) and frontier levels are ωB97M-V's in SMD. Atoms are numbered by their lines in that point's own structure, and angles are in degrees.", "free_energies": "A free energy adds to each method's energy the zero-point and thermal terms of a rigid rotor and harmonic oscillator, with Grimme's free-rotor entropy for soft modes, at 1 mol/L. Each state is the lowest arrangement that was found for it, with no symmetry number or entropy of conformers, so values are for one bond. Changes of conformer and of hydrogen bonds, the moves of protons away from an intermediate's centre or within the reactants' and products' complexes, and a metal's uptake of water are all taken to be fast.", "barriers_and_rates": "The barrier is the largest rise in free energy along the path, from the separate reactants, their complex, or any intermediate that is reached before that rise's top. B3LYP-D4, with estimated thermal terms, judges which minima off the path are so reached. But where such a minimum seemed deep enough to raise the barrier, and its way in lay within about 30 kJ/mol of that top, ωB97M-V at 25 °C settles it for all methods. Every method's barrier is along the path that is lowest by ωB97M-V, which needn't be its own lowest. Rates are Eyring's, with no tunnelling or recrossing. The continuum is that of pure water at 25 °C at every temperature, which is a rough stand-in for a hot or concentrated bath, and its own entropy is counted in the energy. Bringing molecules together costs a gas's entropy here, so a barrier from the separate reactants probably grows too fast with temperature, by roughly 15 kJ/mol in 100 K, and these rates give no reliable activation energy."}, "known_errors": "These calculations missed their check against measurements, in every method. On 31 measured rates of molecules in water, ωB97M-V's barriers are 13 kJ/mol (17%) off on average, which is over a hundredfold in rate. It orders 49 of 53 clearly different pairs of molecules' rates rightly, but its differences are about as far off as the measured ones are large. Against 19 etch rates of Si, Ge and their compounds, each taken as one site's barrier, it's 27 kJ/mol (30%) off, and orders only 16 of 21 clear pairs rightly, so it doesn't predict selectivities. Its 22 activation energies are 30 kJ/mol (51%) too low on average. No molecule tested an oxidation, fluoride's attack on Si, or any bond of Si or Ge but Si–O, and nothing tested HfO₂, ZrO₂, a low-k film or any III–V compound but AlN. For Si–N bonds, ωB97M-V's barriers are 38 kJ/mol (40%) too low on average against six etch rates of silicon nitride, and they wrongly make it faster than silica in dilute HF. Water's own path also runs in such a bath, so a barrier above water's doesn't mean that this etchant slows the step. In our own tests, three new searches in place of the one, with an earlier and less thorough way of following them up, moved 102 barriers by 4 kJ/mol (6%) on average, 13 of them by over 10, and by at most 26. Converging and vibrating the structures again in a triple-zeta basis on every atom moved 21 smaller cases' barriers by 1.2 kJ/mol (1.4%) on average, and by at most 4. The forces leave out the grid's response. Adding it, on a finer grid, moved 34 structures' free energies by 0.3 kJ/mol on average (0.4% of a typical barrier), and by at most 3.", "separate_reactants": {"about": "The zero of every level is the cluster alone at 1 mol/L, and the etchant together with its waters at 1 mol/L, each in the continuum.", "cluster": {"centre": "Si2", "centre's_charge": 1.91, "centre's_neighbours": [{"atoms": "Si2–N5", "group": "NH(Si), which leaves", "length_ang": 1.702, "bond_order": 0.78, "charge": -1.22, "hydrogen_bonds_accepted": 0}, {"atoms": "Si2–O1", "group": "OH", "length_ang": 1.643, "bond_order": 0.74, "charge": -0.91, "hydrogen_bonds_accepted": 0, "angle_from_the_leaving_atom": 114}, {"atoms": "Si2–O3", "group": "OH", "length_ang": 1.643, "bond_order": 0.74, "charge": -0.91, "hydrogen_bonds_accepted": 0, "angle_from_the_leaving_atom": 103}, {"atoms": "Si2–O4", "group": "OH", "length_ang": 1.643, "bond_order": 0.74, "charge": -0.91, "hydrogen_bonds_accepted": 0, "angle_from_the_leaving_atom": 115}], "highest_filled_eV": -9.897, "lowest_empty_eV": 0.642}, "etchant_with_its_waters": {"molecules": "H₂PO₄⁻ + 4 H₂O", "highest_filled_eV": -10.223}}, "mechanism": "associative: the centre takes a new group, and the bond breaks afterwards", "lowest_path_found": [{"point": "the reactants' complex", "molecules": "Si₂H₇NO₃ + H₂PO₄⁻ + 4 H₂O", "free_energy_at_25_C_kJ_per_mol": {"ωB97M-V": 7.8, "PBE0-D3(BJ)": 0.9, "r²SCAN-D4": 0.1, "LC-ωPBE-D3(BJ)": 8.2, "ωB97M-V in C-PCM": 0.3}, "energy_without_thermal_terms_by_ωB97M-V_kJ_per_mol": -54.2, "centre": "Si2", "centre's_charge": 1.88, "centre's_neighbours": [{"atoms": "Si2–N5", "group": "NH(Si), which leaves", "length_ang": 1.706, "bond_order": 0.79, "charge": -1.2, "hydrogen_bonds_accepted": 0}, {"atoms": "Si2–O1", "group": "OH", "length_ang": 1.64, "bond_order": 0.76, "charge": -0.94, "hydrogen_bonds_accepted": 0, "angle_from_the_leaving_atom": 111}, {"atoms": "Si2–O3", "group": "OH", "length_ang": 1.643, "bond_order": 0.73, "charge": -0.92, "hydrogen_bonds_accepted": 1, "angle_from_the_leaving_atom": 105}, {"atoms": "Si2–O4", "group": "OH", "length_ang": 1.648, "bond_order": 0.73, "charge": -0.91, "hydrogen_bonds_accepted": 1, "angle_from_the_leaving_atom": 112}]}, {"point": "saddle 1", "what": "Between the two ends of its descents, Si2–O7 forms.", "unstable_mode_per_cm": "157i", "that_mode_mostly_changes": ["Si2–O7"], "free_energy_at_25_C_kJ_per_mol": {"ωB97M-V": 55.3, "PBE0-D3(BJ)": 53.1, "r²SCAN-D4": 47.5, "LC-ωPBE-D3(BJ)": 53.7, "ωB97M-V in C-PCM": 55.5}, "energy_without_thermal_terms_by_ωB97M-V_kJ_per_mol": -10.6, "centre": "Si2", "centre's_charge": 1.87, "centre's_neighbours": [{"atoms": "Si2–N5", "group": "NH₂(Si), which leaves", "length_ang": 1.901, "bond_order": 0.47, "charge": -0.95, "hydrogen_bonds_accepted": 0}, {"atoms": "Si2–O1", "group": "OH", "length_ang": 1.627, "bond_order": 0.77, "charge": -0.95, "hydrogen_bonds_accepted": 0, "angle_from_the_leaving_atom": 97}, {"atoms": "Si2–O3", "group": "OH", "length_ang": 1.623, "bond_order": 0.79, "charge": -0.94, "hydrogen_bonds_accepted": 0, "angle_from_the_leaving_atom": 95}, {"atoms": "Si2–O4", "group": "OH", "length_ang": 1.64, "bond_order": 0.76, "charge": -0.9, "hydrogen_bonds_accepted": 0, "angle_from_the_leaving_atom": 93}, {"atoms": "Si2–O7", "group": "OH₂", "length_ang": 2.272, "bond_order": 0.23, "charge": -0.76, "hydrogen_bonds_accepted": 0, "angle_from_the_leaving_atom": 175}]}, {"point": "intermediate 1", "what": "an adduct", "molecules": "Si₂H₁₀NO₄⁺ + HPO₄²⁻ + 3 H₂O", "free_energy_at_25_C_kJ_per_mol": {"ωB97M-V": 40.6, "PBE0-D3(BJ)": 36.0, "r²SCAN-D4": 30.0, "LC-ωPBE-D3(BJ)": 36.4, "ωB97M-V in C-PCM": 44.8}, "energy_without_thermal_terms_by_ωB97M-V_kJ_per_mol": -33.2, "centre": "Si2", "centre's_charge": 1.85, "centre's_neighbours": [{"atoms": "Si2–N5", "group": "NH₂(Si), which leaves", "length_ang": 1.973, "bond_order": 0.42, "charge": -0.94, "hydrogen_bonds_accepted": 0}, {"atoms": "Si2–O1", "group": "OH", "length_ang": 1.648, "bond_order": 0.74, "charge": -0.93, "hydrogen_bonds_accepted": 0, "angle_from_the_leaving_atom": 87}, {"atoms": "Si2–O3", "group": "OH", "length_ang": 1.664, "bond_order": 0.72, "charge": -0.92, "hydrogen_bonds_accepted": 0, "angle_from_the_leaving_atom": 87}, {"atoms": "Si2–O4", "group": "OH", "length_ang": 1.643, "bond_order": 0.74, "charge": -0.95, "hydrogen_bonds_accepted": 0, "angle_from_the_leaving_atom": 89}, {"atoms": "Si2–O14", "group": "OH₂", "length_ang": 1.88, "bond_order": 0.44, "charge": -0.73, "hydrogen_bonds_accepted": 0, "angle_from_the_leaving_atom": 177}]}, {"point": "saddle 2", "what": "Between the two ends of its descents, H29 moves from O14 to O8.", "unstable_mode_per_cm": "641i", "that_mode_mostly_changes": ["O8–H29", "O14–H29"], "free_energy_at_25_C_kJ_per_mol": {"ωB97M-V": 31.7, "PBE0-D3(BJ)": 27.6, "r²SCAN-D4": 20.0, "LC-ωPBE-D3(BJ)": 27.9, "ωB97M-V in C-PCM": 33.8}, "energy_without_thermal_terms_by_ωB97M-V_kJ_per_mol": -33.0, "note": "By ωB97M-V, with the thermal terms, it lies under a neighbouring minimum, and so is no barrier from that side.", "centre": "Si2", "centre's_charge": 1.85, "centre's_neighbours": [{"atoms": "Si2–N5", "group": "NH₂(Si), which leaves", "length_ang": 2.0, "bond_order": 0.4, "charge": -0.94, "hydrogen_bonds_accepted": 0}, {"atoms": "Si2–O1", "group": "OH", "length_ang": 1.656, "bond_order": 0.73, "charge": -0.94, "hydrogen_bonds_accepted": 0, "angle_from_the_leaving_atom": 87}, {"atoms": "Si2–O3", "group": "OH", "length_ang": 1.652, "bond_order": 0.72, "charge": -0.93, "hydrogen_bonds_accepted": 0, "angle_from_the_leaving_atom": 87}, {"atoms": "Si2–O4", "group": "OH", "length_ang": 1.671, "bond_order": 0.71, "charge": -0.92, "hydrogen_bonds_accepted": 0, "angle_from_the_leaving_atom": 86}, {"atoms": "Si2–O14", "group": "OH₂", "length_ang": 1.818, "bond_order": 0.5, "charge": -0.79, "hydrogen_bonds_accepted": 0, "angle_from_the_leaving_atom": 178}], "other_changing_bonds": [{"atoms": "O8–H29", "length_ang": 1.227, "bond_order": 0.4}, {"atoms": "O14–H29", "length_ang": 1.188, "bond_order": 0.44}]}, {"point": "intermediate 2", "what": "an adduct", "molecules": "Si₂H₉NO₄ + H₂PO₄⁻ + 3 H₂O", "free_energy_at_25_C_kJ_per_mol": {"ωB97M-V": 19.2, "PBE0-D3(BJ)": 19.2, "r²SCAN-D4": 14.7, "LC-ωPBE-D3(BJ)": 18.4, "ωB97M-V in C-PCM": 23.6}, "energy_without_thermal_terms_by_ωB97M-V_kJ_per_mol": -51.3, "centre": "Si2", "centre's_charge": 1.85, "centre's_neighbours": [{"atoms": "Si2–N5", "group": "NH₂(Si), which leaves", "length_ang": 2.038, "bond_order": 0.37, "charge": -0.94, "hydrogen_bonds_accepted": 0}, {"atoms": "Si2–O1", "group": "OH", "length_ang": 1.653, "bond_order": 0.73, "charge": -0.94, "hydrogen_bonds_accepted": 0, "angle_from_the_leaving_atom": 86}, {"atoms": "Si2–O3", "group": "OH", "length_ang": 1.677, "bond_order": 0.71, "charge": -0.92, "hydrogen_bonds_accepted": 0, "angle_from_the_leaving_atom": 84}, {"atoms": "Si2–O4", "group": "OH", "length_ang": 1.663, "bond_order": 0.71, "charge": -0.93, "hydrogen_bonds_accepted": 0, "angle_from_the_leaving_atom": 86}, {"atoms": "Si2–O14", "group": "OH", "length_ang": 1.777, "bond_order": 0.55, "charge": -0.84, "hydrogen_bonds_accepted": 2, "angle_from_the_leaving_atom": 177}], "imaginary_modes_counted_as_real_per_cm": ["8i"]}, {"point": "saddle 3", "what": "Between the two ends of its descents, Si2–N5 breaks.", "unstable_mode_per_cm": "188i", "that_mode_mostly_changes": ["Si2–N5"], "free_energy_at_25_C_kJ_per_mol": {"ωB97M-V": 32.6, "PBE0-D3(BJ)": 33.5, "r²SCAN-D4": 27.7, "LC-ωPBE-D3(BJ)": 35.7, "ωB97M-V in C-PCM": 28.3}, "energy_without_thermal_terms_by_ωB97M-V_kJ_per_mol": -34.6, "centre": "Si2", "centre's_charge": 1.89, "centre's_neighbours": [{"atoms": "Si2–N5", "group": "NH₂(Si), which leaves", "length_ang": 2.442, "bond_order": 0.19, "charge": -0.98, "hydrogen_bonds_accepted": 0}, {"atoms": "Si2–O1", "group": "OH", "length_ang": 1.653, "bond_order": 0.7, "charge": -0.9, "hydrogen_bonds_accepted": 1, "angle_from_the_leaving_atom": 81}, {"atoms": "Si2–O3", "group": "OH", "length_ang": 1.655, "bond_order": 0.74, "charge": -0.91, "hydrogen_bonds_accepted": 0, "angle_from_the_leaving_atom": 79}, {"atoms": "Si2–O4", "group": "OH", "length_ang": 1.651, "bond_order": 0.74, "charge": -0.91, "hydrogen_bonds_accepted": 0, "angle_from_the_leaving_atom": 78}, {"atoms": "Si2–O14", "group": "OH", "length_ang": 1.693, "bond_order": 0.66, "charge": -0.9, "hydrogen_bonds_accepted": 1, "angle_from_the_leaving_atom": 176}]}, {"point": "the products' complex", "molecules": "SiH₄O₄ + HPO₄²⁻ + SiH₆N⁺ + 3 H₂O", "free_energy_at_25_C_kJ_per_mol": {"ωB97M-V": -22.3, "PBE0-D3(BJ)": -33.1, "r²SCAN-D4": -36.0, "LC-ωPBE-D3(BJ)": -27.8, "ωB97M-V in C-PCM": -20.4}, "energy_without_thermal_terms_by_ωB97M-V_kJ_per_mol": -82.5, "centre": "Si2", "centre's_charge": 1.93, "centre's_neighbours": [{"atoms": "Si2–N5", "group": "NH₃(Si), which leaves", "length_ang": 5.228, "bond_order": 0, "charge": -0.81, "hydrogen_bonds_accepted": 0}, {"atoms": "Si2–O1", "group": "OH", "length_ang": 1.643, "bond_order": 0.74, "charge": -0.92, "hydrogen_bonds_accepted": 0}, {"atoms": "Si2–O3", "group": "OH", "length_ang": 1.633, "bond_order": 0.76, "charge": -0.96, "hydrogen_bonds_accepted": 0}, {"atoms": "Si2–O4", "group": "OH", "length_ang": 1.636, "bond_order": 0.76, "charge": -0.96, "hydrogen_bonds_accepted": 0}, {"atoms": "Si2–O14", "group": "OH", "length_ang": 1.637, "bond_order": 0.76, "charge": -0.96, "hydrogen_bonds_accepted": 0}]}], "barrier": {"at_25_C_kJ_per_mol": {"ωB97M-V": 55.3, "PBE0-D3(BJ)": 53.1, "r²SCAN-D4": 47.5, "LC-ωPBE-D3(BJ)": 53.7, "ωB97M-V in C-PCM": 55.5}, "range_over_the_methods_kJ_per_mol": 8.0, "that_range_as_percent_of_ωB97M-V's_barrier": 14, "by_ωB97M-V_it_runs": "from the separate reactants to saddle 1", "its_parts_by_ωB97M-V_kJ_per_mol": {"energy_in_a_vacuum": -47.6, "the_continuum": 37.0, "zero_point_energy": 10.1, "thermal_enthalpy": -1.9, "minus_T_times_entropy": 57.7}, "the_same_rise_by_the_structures'_B3LYP-D4_kJ_per_mol": 52.4}, "rates": [{"celsius": 25, "barrier_by_ωB97M-V_kJ_per_mol": 55.3, "log10_of_the_rate_per_second_with_1_mol_per_L_of_etchant": {"ωB97M-V": 3.1, "PBE0-D3(BJ)": 3.5, "r²SCAN-D4": 4.5, "LC-ωPBE-D3(BJ)": 3.4, "ωB97M-V in C-PCM": 3.1}, "log10_of_the_dilute_rate_constant_from_the_separate_reactants_by_ωB97M-V_L_per_mol_s": 3.1}, {"celsius": 80, "barrier_by_ωB97M-V_kJ_per_mol": 66.4, "log10_of_the_rate_per_second_with_1_mol_per_L_of_etchant": {"ωB97M-V": 3.0, "PBE0-D3(BJ)": 3.4, "r²SCAN-D4": 4.2, "LC-ωPBE-D3(BJ)": 3.3, "ωB97M-V in C-PCM": 3.0}}, {"celsius": 160, "barrier_by_ωB97M-V_kJ_per_mol": 82.8, "log10_of_the_rate_per_second_with_1_mol_per_L_of_etchant": {"ωB97M-V": 3.0, "PBE0-D3(BJ)": 3.2, "r²SCAN-D4": 3.9, "LC-ωPBE-D3(BJ)": 3.2, "ωB97M-V in C-PCM": 2.9}}], "another_path": {"mechanism": "associative: the centre takes a new group, and the bond breaks afterwards", "points": ["the reactants' complex", {"point": "saddle 4", "what": "Between the two ends of its descents, Si2–O14 forms and H29 moves from O14 to O8.", "unstable_mode_per_cm": "144i", "that_mode_mostly_changes": ["Si2–O14"], "free_energy_at_25_C_kJ_per_mol": {"ωB97M-V": 62.6, "PBE0-D3(BJ)": 58.4, "r²SCAN-D4": 53.0, "LC-ωPBE-D3(BJ)": 60.1, "ωB97M-V in C-PCM": 74.9}, "energy_without_thermal_terms_by_ωB97M-V_kJ_per_mol": -5.2, "centre": "Si2", "centre's_charge": 1.87, "centre's_neighbours": [{"atoms": "Si2–N5", "group": "NH₂(Si), which leaves", "length_ang": 1.895, "bond_order": 0.48, "charge": -0.94, "hydrogen_bonds_accepted": 0}, {"atoms": "Si2–O1", "group": "OH", "length_ang": 1.611, "bond_order": 0.81, "charge": -0.95, "hydrogen_bonds_accepted": 0, "angle_from_the_leaving_atom": 97}, {"atoms": "Si2–O3", "group": "OH", "length_ang": 1.641, "bond_order": 0.76, "charge": -0.9, "hydrogen_bonds_accepted": 0, "angle_from_the_leaving_atom": 92}, {"atoms": "Si2–O4", "group": "OH", "length_ang": 1.622, "bond_order": 0.78, "charge": -0.93, "hydrogen_bonds_accepted": 0, "angle_from_the_leaving_atom": 95}, {"atoms": "Si2–O14", "group": "OH₂", "length_ang": 2.335, "bond_order": 0.2, "charge": -0.72, "hydrogen_bonds_accepted": 1, "angle_from_the_leaving_atom": 174}], "other_changing_bonds": [{"atoms": "O8–H29", "length_ang": 1.555, "bond_order": 0.18}, {"atoms": "O14–H29", "length_ang": 1.021, "bond_order": 0.67}]}, "intermediate 2", "saddle 3", "the products' complex"], "barrier_at_25_C_kJ_per_mol": {"ωB97M-V": 62.6, "PBE0-D3(BJ)": 58.4, "r²SCAN-D4": 53.0, "LC-ωPBE-D3(BJ)": 60.1, "ωB97M-V in C-PCM": 74.9}}, "net_reaction": {"about": "That bond's reaction with the neutral reagent, between separate molecules in the continuum with no explicit water, each at 1 mol/L but for water, which is pure. Against eight measured equilibria, ωB97M-V's net reactions are 28 kJ/mol (109%) too favourable for the four in which HF replaces a borate's OH, and 6 (47%) off on average for the rest.", "smiles": "O + O[Si](O)(O)N[SiH3] >> N[SiH3] + O[Si](O)(O)O", "free_energy_at_25_C_kJ_per_mol": {"ωB97M-V": -37.4, "PBE0-D3(BJ)": -35.2, "r²SCAN-D4": -40.4, "LC-ωPBE-D3(BJ)": -33.6, "CCSD(T)": -36.3, "ωB97M-V in C-PCM": -41.5}, "energy_without_thermal_terms_by_ωB97M-V_kJ_per_mol": -22.4}, "other_saddles_or_held_points": {"about": "These are the structures' own B3LYP-D4 energies, with no thermal terms, above the reactants' complex. None is on the paths above.", "list": [{"between": ["intermediate 1", "an adduct"], "is_a_saddle": true, "energy_kJ_per_mol": 57.4, "changing_bonds_ang": ["O–H 1.28", "O–H 1.15"]}, {"between": ["the reactants' complex", "an adduct"], "is_a_saddle": true, "energy_kJ_per_mol": 57.8, "changing_bonds_ang": ["Si–O 2.29"]}]}, "starts_in_the_search": 9621, "series": ["Si–NHSiH₃, with NH₂ or OH on the centre, in which what changes is the number of OH groups on the centre", "Si–NHSiH₃, with OH or F on the centre, in which what changes is the number of F groups on the centre", "Si(OH)–NHSiH₃, with OH or NHSiH₃ on the centre, in which what changes is the number of NHSiH₃ groups on the centre", "Si(OH)₃ bound to N, in which what changes is the group that leaves", "Si(OH)₃ bound to SiH₃ through a bridge, in which what changes is the bridge", "Si(OH)₃–NHSiH₃ with each etchant"], "structures_ang": {"the separate cluster": ["O 0.000 -0.064 -2.437", "Si -0.489 0.270 -0.905", "O 0.130 1.678 -0.326", "O -2.114 0.338 -1.137", "N 0.019 -0.865 0.258", "Si 0.918 -0.615 1.723", "H 0.947 -0.204 -2.588", "H -0.049 2.507 -0.793", "H -2.675 0.465 -0.358", "H -0.240 -1.836 0.075", "H 2.266 -0.049 1.460", "H 1.068 -1.937 2.377", "H 0.219 0.311 2.650"], "the reactants' complex": ["O 0.083 -2.267 -1.550", "Si 0.552 -0.696 -1.496", "O 1.307 -0.340 -0.081", "O -0.826 0.186 -1.688", "N 1.710 -0.356 -2.702", "Si 3.406 -0.041 -2.532", "O -1.406 -2.800 0.699", "O 0.014 1.514 3.085", "P -0.845 0.349 2.693", "O -1.589 -0.259 3.991", "O -2.007 0.904 1.762", "O -0.169 -0.845 2.059", "O -2.951 -0.649 -0.122", "O -0.624 2.778 -1.000", "O 1.377 2.345 0.811", "H -0.478 -2.581 -0.799", "H 0.805 -0.553 0.757", "H -0.775 1.160 -1.479", "H 1.354 -0.289 -3.656", "H 3.684 1.254 -1.857", "H 3.993 0.002 -3.894", "H 4.077 -1.104 -1.741", "H -0.966 -2.174 1.333", "H -1.479 -3.653 1.152", "H -2.035 0.413 4.534", "H -2.402 0.260 1.087", "H -2.284 -0.367 -0.792", "H -2.639 -1.541 0.145", "H 0.079 2.718 -0.302", "H -1.428 3.035 -0.524", "H 1.538 1.452 0.439", "H 0.924 2.148 1.666"], "saddle 1": ["O -0.810 -0.840 -0.769", "Si 0.478 -0.001 -1.302", "O 1.440 0.766 -0.245", "O 0.512 0.393 -2.894", "N 1.640 -1.485 -1.554", "Si 1.259 -2.693 -2.846", "O -0.875 1.820 -1.187", "O -2.079 1.117 2.538", "P -0.735 0.419 2.560", "O 0.429 1.302 2.091", "O -0.484 0.113 4.146", "O -0.736 -0.934 1.838", "O 1.428 -2.413 1.169", "O -0.035 3.583 0.762", "O -3.211 1.317 0.127", "H -0.884 -0.895 0.235", "H 1.060 0.993 0.664", "H -0.027 1.164 -3.129", "H 1.658 -1.939 -0.610", "H 1.828 -2.173 -4.103", "H -0.207 -2.834 -2.917", "H 1.899 -3.968 -2.458", "H -0.529 2.522 -0.582", "H -1.752 1.581 -0.787", "H 2.597 -1.133 -1.689", "H 0.372 -0.313 4.315", "H 0.678 -1.853 1.505", "H 2.200 -2.135 1.682", "H -0.804 4.055 1.114", "H 0.092 2.803 1.366", "H -3.580 0.447 -0.084", "H -2.820 1.216 1.042"], "intermediate 1": ["O -0.578 -0.056 -1.235", "Si -1.075 -1.224 -0.184", "O -2.654 -1.748 -0.197", "O 0.016 -2.013 0.758", "N -0.737 -2.536 -1.618", "Si 0.789 -2.287 -2.552", "O -2.791 2.146 0.275", "O 0.318 1.561 1.930", "P 0.760 2.536 0.820", "O 0.621 4.039 1.443", "O -0.195 2.449 -0.374", "O 2.225 2.428 0.464", "O 1.726 -0.697 2.378", "O -1.499 0.009 1.171", "O 3.460 0.053 0.327", "H 2.993 0.935 0.328", "H -3.227 -1.399 0.501", "H 0.578 -1.525 1.418", "H -1.537 -2.521 -2.263", "H 1.182 -3.610 -3.091", "H 0.494 -1.356 -3.656", "H 1.835 -1.782 -1.648", "H -3.313 2.033 -0.534", "H -1.876 2.393 -0.032", "H -0.758 -3.473 -1.198", "H -0.446 0.879 -0.915", "H 1.264 0.178 2.339", "H 2.441 -0.582 1.710", "H -0.718 0.612 1.530", "H -2.165 0.696 0.874", "H 3.157 -0.391 -0.479", "H -0.288 4.252 1.709"], "saddle 2": ["O -0.625 0.120 -1.412", "Si -1.240 -1.007 -0.366", "O -0.214 -1.952 0.519", "O -2.861 -1.404 -0.447", "N -1.000 -2.338 -1.839", "Si 0.688 -2.919 -2.077", "O -2.651 2.467 0.072", "O 0.316 1.469 1.855", "P 0.905 2.483 0.832", "O 0.770 3.878 1.659", "O 0.014 2.567 -0.400", "O 2.366 2.240 0.541", "O 1.554 -0.931 2.329", "O -1.526 0.168 0.992", "O 3.350 -0.253 0.309", "H 2.982 0.672 0.340", "H 0.334 -1.567 1.248", "H -3.421 -0.983 0.221", "H -1.375 -1.925 -2.701", "H 1.633 -1.820 -1.812", "H 0.904 -4.075 -1.188", "H 0.807 -3.344 -3.492", "H -1.693 2.658 -0.110", "H -2.913 3.101 0.756", "H -1.613 -3.137 -1.642", "H -0.411 1.018 -1.053", "H 1.173 -0.024 2.332", "H 2.278 -0.845 1.665", "H -0.610 0.783 1.433", "H -2.136 0.907 0.738", "H 3.010 -0.631 -0.516", "H 1.204 4.624 1.214"], "intermediate 2": ["O -0.112 -0.199 -1.308", "Si -1.210 -0.819 -0.239", "O -2.824 -0.955 -0.673", "O -0.673 -1.673 1.083", "N -1.026 -2.571 -1.264", "Si 0.431 -3.548 -0.887", "O 1.169 -0.320 2.645", "O 0.413 2.310 1.574", "P 1.350 2.871 0.394", "O 0.452 3.971 -0.350", "O 1.624 1.730 -0.568", "O 2.516 3.567 1.009", "O 3.003 -0.322 0.568", "O -1.439 0.731 0.600", "O -1.858 2.854 -1.087", "H -1.834 2.501 -1.989", "H -3.368 -0.192 -0.428", "H -0.128 -1.159 1.727", "H -1.074 -2.343 -2.263", "H 0.134 -4.388 0.288", "H 0.706 -4.412 -2.061", "H 1.583 -2.657 -0.661", "H 0.933 0.623 2.572", "H 1.880 -0.413 1.965", "H -1.871 -3.126 -1.081", "H 0.429 0.580 -1.022", "H 2.853 -1.103 0.014", "H 2.532 0.416 0.100", "H -0.305 1.696 1.219", "H -2.083 0.694 1.323", "H -1.793 2.058 -0.500", "H -0.411 3.598 -0.701"], "saddle 3": ["O 0.366 -0.697 -0.902", "Si -0.503 -1.455 0.282", "O -2.091 -1.767 -0.069", "O 0.375 -2.544 1.160", "N -0.295 -3.313 -1.290", "Si -0.304 -2.790 -2.966", "O -2.057 1.988 0.854", "O 1.686 0.737 2.249", "P 2.530 1.404 1.061", "O 1.688 2.481 0.402", "O 2.773 0.216 0.004", "O 3.861 1.798 1.606", "O -0.227 3.706 1.852", "O -0.650 -0.256 1.468", "O -0.281 1.834 -1.337", "H 0.065 0.233 -1.128", "H -2.722 -1.278 0.481", "H 0.568 -2.251 2.065", "H -1.064 -3.938 -1.036", "H 1.043 -2.287 -3.310", "H -0.630 -3.916 -3.883", "H -1.332 -1.743 -3.157", "H -2.974 2.150 1.119", "H -1.508 2.700 1.278", "H 0.571 -3.782 -1.016", "H 1.940 -0.159 -0.386", "H 0.526 3.306 1.338", "H -0.292 4.620 1.538", "H 0.778 0.402 1.981", "H -1.225 0.523 1.265", "H -1.074 1.947 -0.774", "H 0.460 2.134 -0.748"], "the products' complex": ["O -1.981 -1.977 -3.269", "Si -1.072 -1.099 -2.220", "O -2.103 0.061 -1.714", "O -0.577 -2.082 -1.009", "N -0.439 0.075 2.835", "Si -2.176 -0.136 2.348", "O 1.023 2.953 -2.386", "O 2.022 0.640 -1.404", "P 1.921 0.236 0.065", "O 0.991 1.162 0.852", "O 3.406 0.371 0.725", "O 1.598 -1.243 0.246", "O -1.017 2.231 -0.603", "O 0.219 -0.472 -3.006", "O 1.071 -2.290 2.651", "H -1.612 -2.809 -3.598", "H -1.714 0.881 -1.295", "H 0.247 -1.803 -0.513", "H -0.321 0.619 3.699", "H -2.882 -0.683 3.523", "H -2.671 1.201 1.974", "H -2.159 -1.075 1.216", "H 1.442 2.124 -2.030", "H -0.475 2.623 -1.323", "H 0.046 -0.847 2.970", "H 3.737 1.284 0.729", "H 0.137 0.559 2.067", "H -0.319 1.844 -0.010", "H 0.935 -0.063 -2.439", "H 0.859 2.765 -3.321", "H 0.555 -3.095 2.498", "H 1.309 -1.954 1.742"], "saddle 4": ["O -0.194 -0.097 -1.248", "Si -1.181 -0.979 -0.330", "O -2.796 -0.908 -0.613", "O -0.656 -1.574 1.085", "N -1.002 -2.605 -1.288", "Si 0.520 -3.561 -0.972", "O 1.064 -0.201 2.530", "O 0.454 2.282 1.631", "P 1.365 2.728 0.469", "O 0.534 3.844 -0.373", "O 1.611 1.544 -0.488", "O 2.628 3.420 0.912", "O 3.127 -0.376 0.650", "O -1.629 1.008 0.811", "O -1.913 2.911 -1.170", "H -1.830 2.446 -2.016", "H -3.257 -0.099 -0.350", "H -0.050 -1.027 1.674", "H -1.084 -2.394 -2.292", "H 0.295 -4.325 0.266", "H 0.694 -4.453 -2.137", "H 1.629 -2.598 -0.864", "H 0.855 0.741 2.291", "H 1.867 -0.386 1.989", "H -1.819 -3.201 -1.090", "H 0.478 0.587 -0.893", "H 3.039 -1.174 0.108", "H 2.607 0.323 0.166", "H -0.815 1.509 1.171", "H -2.229 0.900 1.565", "H -1.966 2.195 -0.495", "H -0.345 3.518 -0.700"]}, "run_times": ["search by a learned potential (OrbMol-v2) plus a model of solvation (32 atoms): 1,088 s on 32 vCPUs (AMD EPYC).", "convergence of saddles, with the descents to their ends, by B3LYP-D4 in C-PCM water, in PySCF, 6 runs (32 atoms): 651 to 1,298 s each on 16 vCPUs (AMD EPYC, Intel Xeon).", "relaxation of the lowest candidates by B3LYP-D4 in C-PCM water, in PySCF, 4 runs (32 atoms): 641 to 812 s each on 16 vCPUs (AMD EPYC, Intel Xeon).", "vibrations by B3LYP-D4 in C-PCM water, in PySCF, 8 runs (32 atoms): 936 to 1,543 s each on 32 vCPUs (AMD EPYC, Intel Xeon).", "def2-TZVPD single points in PySCF, in four functionals in SMD water, and in ωB97M-V also in C-PCM and a vacuum, 10 runs (32 atoms): 778 to 1,227 s each on 8 vCPUs (AMD EPYC, Intel Xeon).", "search by a learned potential (OrbMol-v2) plus a model of solvation, 2 runs (13 to 19 atoms): 157 to 856 s each on 16 vCPUs (AMD EPYC).", "relaxation of the lowest candidates by B3LYP-D4 in C-PCM water, in PySCF, 4 runs (3 to 13 atoms): 17 to 172 s each on 4 vCPUs (AMD EPYC).", "vibrations by B3LYP-D4 in C-PCM water, in PySCF, 4 runs (3 to 13 atoms): 7 to 272 s each on 4 vCPUs (AMD EPYC).", "relaxation of the lowest candidates by B3LYP-D4 in C-PCM water, in PySCF (19 atoms): 188 s on 8 vCPUs (AMD EPYC).", "vibrations by B3LYP-D4 in C-PCM water, in PySCF (19 atoms): 264 s on 16 vCPUs (AMD EPYC).", "search by a learned potential (OrbMol-v2) plus a model of solvation, 3 runs (3 to 9 atoms): 10 to 208 s each on 4 vCPUs (AMD EPYC).", "def2-TZVPD single points in PySCF, in four functionals in SMD water, and in ωB97M-V also in C-PCM and a vacuum, 5 runs (3 to 19 atoms): 18 to 377 s each on 4 vCPUs (AMD EPYC, Intel Xeon)."]}